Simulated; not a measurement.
{"material": "amorphous SiO₂/largely crystalline HfO₂ with an oxide layer of 50% Ba and 50% Po", "family": "dipole layers between amorphous silica and largely crystalline hafnia", "design": {"dopant": "Ba", "codopant": "Po", "share": 50}, "added_cations_1e14_per_cm2": {"Ba": 3.63, "Po": 3.63}, "method": "Learned potentials made this structure. NEP89 quenched the two films, and PET-MAD relaxed them, and then, with every mass set to 25 u, melted the middle of the stack at 5000 K, held it at 3200 K for 4.5 ps, cooled it to 1400 K in 9 ps and then to 100 K, and relaxed it. r²SCAN at 500 eV (PAW, Γ point, dipole correction) then relaxed it for up to 12 steps, towards 0.12 eV/Å. Atoms tagged 0 stayed where the potentials put them, and those tagged 2 moved as one body. The undoped stacks' and crystalline oxides' values were calculated beforehand in the DFT code, with the same PAW files. A threshold shift is the vacuum step of a blank, which is the same stack with a layer of HfO₂, less this stack's.", "check_against_measurements": "This method missed its check: for six elements, differences between mean shifts were 0.32 V off, where 0.25 was allowed and predicting no change gives 0.44. That supports a large change's direction, and not its size. The other quantities are unchecked. No measured shift was compared for Ba. No measured shift was compared for Po.", "limits": "There is no silicon channel, gate metal or fixed charge, and the layer was put at the interface by hand. The potentials have no explicit long-range electrostatics. PET-MAD's energies favour large dipoles more than r²SCAN's do, so it probably exaggerates differences between layers. The slab's free faces can set its gap. The melt's height is fixed by an assumed volume for each oxide, which the added thickness mostly repeats.", "note": "This is one small glass. Its step scatters from glass to glass by 0.6 to 1.2 V, depending on the layer, so only the mean of many is a prediction. A state's shares are as the DFT code divides it among the atoms, and another division would give other shares.", "zero_of_the_shifts": "The blank only adds HfO₂ to HfO₂, which should shift nothing, yet its vacuum step lies 0.26 ± 0.05 V from that of the stack with no layer, for an unknown cause. So the zero of these shifts is unsure by about that much, and those from the blank were mostly more negative than the measured ones.", "threshold_shift_of_all_cells_V": {"mean": -1.152, "standard_error": 0.073, "cells": 127, "mean_from_the_stack_with_no_layer": -0.888}, "r2SCAN": {"vacuum_step_hafnia_less_silica_eV": -0.158, "slab_gap_eV": 2.819, "highest_filled_state_shares": {"Si": 0.0, "O": 0.95, "Hf": 0.05, "Ba": 0.0, "Po": 0.0}, "lowest_empty_state_shares": {"Si": 0.02, "O": 0.47, "Hf": 0.02, "Ba": 0.01, "Po": 0.48}, "threshold_shift_V": -1.637, "largest_force_left_eV_per_angstrom": 0.078, "dopants": {"Ba": {"effective_coordination_number": 6.76, "oxygen_bond_angstrom": 2.731, "share_of_its_oxygens_on_Si": 0.48, "share_of_its_oxygens_on_Hf": 0.56}, "Po": {"effective_coordination_number": 3.44, "oxygen_bond_angstrom": 2.047, "share_of_its_oxygens_on_Si": 0.43, "share_of_its_oxygens_on_Hf": 0.36}}, "Si_O_Si_bridges": 42, "oxygens_on_one_Si": 12, "O_O_bonds": 0}, "structure_from_the_learned_potentials": {"cell_angstrom": [10.5, 10.5, 30.0], "elements": "Si O O Si O O Si O O O O O O O O O O O Si Si O Si O O O O Si Si O O Si O O Si Si O Si O Si Si O O O O Si Si O O O O O O O Si Si O O O Si Si Si O O Si O O O Si O O O Si O O O O Hf O O O O Hf O O O O Hf O O O O O O Hf O Hf O O Hf O O O O Hf Hf Hf Hf Hf O Hf Hf Hf Hf O Hf Hf Hf O Hf O O O O Hf O Hf O O O O O O O O O O Hf O O Hf O Hf O O O O O Ba Ba Po O Po O O O O O Ba Po Ba O O O Po", "tags": "00100110100011011001000010011011101100100111100001101101110010010111010111121121111211222212122221221222112121112122112211122111221212221122211211111111111111111111", "positions_angstrom": [[9.808, 4.388, 6.278], [6.827, 3.411, 8.072], [9.93, 7.076, 12.486], [0.954, 9.727, 6.726], [6.502, 7.398, 5.73], [4.824, 6.621, 10.188], [2.947, 4.493, 9.45], [2.878, 5.903, 8.634], [8.523, 7.383, 10.112], [0.759, 0.532, 5.74], [5.803, 4.938, 6.282], [9.678, 7.114, 7.734], [5.388, 5.497, 12.506], [0.848, 10.099, 15.95], [9.866, 4.404, 7.893], [3.39, 8.54, 9.431], [9.267, 1.442, 16.198], [4.779, 7.23, 7.567], [6.358, 0.833, 6.714], [9.037, 1.445, 11.05], [8.28, 4.0, 5.884], [10.03, 7.358, 6.17], [0.396, 3.266, 5.785], [7.738, 0.859, 7.612], [6.349, 4.049, 10.605], [0.888, 8.255, 6.044], [6.811, 3.658, 6.476], [8.689, 2.88, 16.598], [5.338, 9.994, 10.77], [4.859, 0.7, 7.43], [10.31, 4.048, 9.437], [2.93, 9.671, 11.828], [6.822, 3.57, 13.343], [3.263, 0.778, 7.864], [5.817, 3.246, 9.311], [3.217, 4.805, 11.059], [3.914, 7.117, 8.91], [10.159, 9.804, 7.748], [3.703, 1.491, 14.99], [6.037, 6.415, 6.925], [4.265, 3.652, 8.891], [5.096, 4.403, 15.299], [5.901, 1.697, 9.65], [1.483, 3.729, 9.438], [4.193, 6.059, 11.571], [0.844, 1.93, 6.59], [7.196, 6.24, 8.084], [6.655, 10.052, 5.732], [10.175, 5.834, 5.604], [4.805, 1.741, 12.066], [10.142, 5.376, 10.357], [2.39, 1.992, 7.153], [10.117, 1.109, 12.172], [5.878, 1.043, 11.141], [7.415, 8.677, 6.127], [9.681, 4.156, 16.232], [9.478, 2.885, 10.265], [3.206, 0.623, 9.523], [9.21, 0.554, 8.259], [8.287, 7.394, 8.502], [6.092, 3.252, 14.76], [6.299, 2.237, 5.869], [8.869, 8.301, 5.482], [3.74, 9.783, 10.432], [10.222, 1.77, 7.79], [8.032, 5.45, 11.983], [7.484, 1.221, 11.616], [6.67, 4.597, 12.08], [7.6, 8.695, 7.769], [9.115, 0.36, 9.833], [2.43, 9.941, 7.394], [9.188, 6.366, 11.246], [6.354, 2.87, 20.301], [6.182, 9.643, 16.854], [6.104, 6.034, 20.684], [6.191, 9.157, 24.506], [9.794, 4.412, 19.116], [4.562, 8.529, 19.221], [2.692, 9.16, 24.508], [9.821, 5.569, 20.869], [0.316, 6.874, 15.979], [3.672, 8.723, 13.715], [2.628, 2.866, 20.679], [4.437, 6.754, 22.504], [0.944, 3.131, 18.728], [8.344, 5.776, 18.749], [4.435, 2.756, 24.08], [9.689, 6.718, 24.465], [0.939, 9.479, 22.695], [2.689, 3.905, 24.518], [0.933, 5.732, 18.727], [6.186, 1.464, 24.451], [3.635, 6.096, 18.52], [2.689, 0.094, 22.975], [0.931, 1.508, 22.495], [6.191, 0.095, 22.978], [4.435, 1.504, 22.494], [5.562, 8.839, 14.033], [9.69, 0.098, 22.981], [9.691, 9.162, 24.513], [7.248, 3.169, 15.887], [4.44, 9.477, 22.689], [7.939, 1.508, 22.499], [4.441, 8.01, 24.085], [0.85, 1.702, 20.396], [7.984, 1.664, 20.337], [0.936, 2.756, 24.085], [2.594, 4.276, 19.179], [6.184, 3.905, 24.508], [0.926, 7.044, 20.368], [8.072, 6.921, 20.347], [2.113, 6.86, 17.036], [7.942, 8.011, 24.085], [4.224, 3.298, 18.779], [6.187, 5.345, 22.984], [2.688, 5.346, 22.99], [4.263, 6.899, 20.345], [3.239, 1.372, 16.526], [0.94, 8.012, 24.09], [9.687, 1.466, 24.456], [8.45, 8.813, 15.127], [2.689, 5.541, 20.842], [4.347, 0.535, 18.961], [9.689, 5.348, 22.991], [7.942, 6.756, 22.503], [2.832, 9.653, 19.339], [9.744, 0.45, 20.863], [6.205, 0.317, 20.839], [7.94, 4.23, 22.698], [7.943, 9.479, 22.692], [2.601, 8.158, 20.758], [2.689, 6.717, 24.461], [9.632, 2.955, 20.517], [2.685, 1.463, 24.446], [0.938, 4.232, 22.703], [6.192, 6.715, 24.456], [6.142, 9.909, 18.902], [0.957, 4.748, 13.914], [4.434, 4.228, 22.693], [7.937, 2.759, 24.085], [9.686, 3.907, 24.517], [4.55, 1.985, 20.35], [2.502, 0.325, 20.891], [0.935, 6.759, 22.507], [3.415, 7.08, 12.522], [3.26, 0.15, 14.222], [9.796, 8.066, 20.188], [6.119, 4.669, 18.042], [2.255, 1.937, 11.825], [6.904, 10.05, 15.051], [5.306, 1.815, 14.865], [3.088, 4.852, 14.573], [1.214, 0.497, 18.627], [7.795, 0.529, 18.731], [7.24, 8.321, 19.3], [2.47, 4.872, 16.475], [1.611, 8.256, 18.381], [10.443, 9.451, 13.574], [1.106, 1.392, 16.726], [9.482, 9.178, 17.79], [3.006, 7.585, 15.337], [8.457, 3.099, 18.193], [2.874, 2.77, 14.312], [9.868, 5.652, 14.685]]}, "structure_after_r2SCAN": {"cell_angstrom": [10.5, 10.5, 30.0], "elements": "Si O O Si O O Si O O O O O O O O O O O Si Si O Si O O O O Si Si O O Si O O Si Si O Si O Si Si O O O O Si Si O O O O O O O Si Si O O O Si Si Si O O Si O O O Si O O O Si O O O O Hf O O O O Hf O O O O Hf O O O O O O Hf O Hf O O Hf O O O O Hf Hf Hf Hf Hf O Hf Hf Hf Hf O Hf Hf Hf O Hf O O O O Hf O Hf O O O O O O O O O O Hf O O Hf O Hf O O O O O Ba Ba Po O Po O O O O O Ba Po Ba O O O Po", "tags": "00100110100011011001000010011011101100100111100001101101110010010111010111121121111211222212122221221222112121112122112211122111221212221122211211111111111111111111", "positions_angstrom": [[9.808, 4.388, 6.278], [6.827, 3.411, 8.072], [9.953, 7.13, 12.405], [0.954, 9.727, 6.726], [6.502, 7.398, 5.73], [4.873, 6.634, 10.129], [2.959, 4.505, 9.462], [2.878, 5.903, 8.634], [8.512, 7.404, 10.1], [0.759, 0.532, 5.74], [5.803, 4.938, 6.282], [9.678, 7.114, 7.734], [5.463, 5.632, 12.428], [0.586, 10.978, 15.446], [9.866, 4.404, 7.893], [3.379, 8.544, 9.424], [9.24, 2.211, 16.254], [4.779, 7.23, 7.567], [6.358, 0.833, 6.714], [9.036, 1.493, 11.022], [8.28, 4.0, 5.884], [10.03, 7.358, 6.17], [0.396, 3.266, 5.785], [7.738, 0.859, 7.612], [6.364, 4.066, 10.574], [0.888, 8.255, 6.044], [6.811, 3.658, 6.476], [8.506, 3.574, 16.611], [5.3, 10.008, 10.763], [4.859, 0.7, 7.43], [10.323, 4.064, 9.426], [2.838, 9.787, 11.732], [6.738, 3.648, 13.294], [3.263, 0.778, 7.864], [5.815, 3.249, 9.303], [3.255, 4.856, 11.06], [3.914, 7.117, 8.91], [10.159, 9.804, 7.748], [3.652, 1.697, 14.977], [6.037, 6.415, 6.925], [4.265, 3.652, 8.891], [4.912, 4.78, 15.067], [5.895, 1.696, 9.622], [1.496, 3.739, 9.453], [4.234, 6.137, 11.531], [0.844, 1.93, 6.59], [7.196, 6.24, 8.084], [6.655, 10.052, 5.732], [10.175, 5.834, 5.604], [4.835, 1.766, 12.047], [10.178, 5.41, 10.317], [2.39, 1.992, 7.153], [10.133, 1.223, 12.131], [5.883, 1.058, 11.114], [7.415, 8.677, 6.127], [9.481, 4.876, 16.287], [9.445, 2.924, 10.215], [3.203, 0.667, 9.502], [9.21, 0.554, 8.259], [8.287, 7.394, 8.502], [5.946, 3.596, 14.719], [6.299, 2.237, 5.869], [8.869, 8.301, 5.482], [3.712, 9.826, 10.377], [10.222, 1.77, 7.79], [8.084, 5.45, 11.94], [7.484, 1.24, 11.58], [6.685, 4.656, 12.029], [7.6, 8.695, 7.769], [9.117, 0.376, 9.832], [2.43, 9.941, 7.394], [9.211, 6.386, 11.193], [6.134, 3.826, 19.992], [6.198, 10.291, 16.461], [5.932, 6.967, 20.256], [6.012, 10.103, 24.098], [9.629, 5.309, 18.777], [4.4, 9.409, 18.759], [2.514, 10.106, 24.1], [9.663, 6.501, 20.47], [0.325, 7.405, 15.429], [3.773, 8.974, 13.501], [2.456, 3.779, 20.308], [4.258, 7.7, 22.096], [0.747, 3.975, 18.363], [8.195, 6.688, 18.353], [4.257, 3.702, 23.672], [9.51, 7.664, 24.057], [0.76, 10.425, 22.287], [2.51, 4.851, 24.109], [0.782, 6.612, 18.334], [6.008, 2.41, 24.043], [3.497, 6.941, 18.113], [2.511, 1.04, 22.566], [0.753, 2.455, 22.087], [6.012, 1.041, 22.57], [4.256, 2.45, 22.086], [5.685, 9.005, 13.801], [9.512, 1.044, 22.573], [9.512, 10.108, 24.104], [7.113, 3.757, 15.813], [4.261, 10.423, 22.281], [7.761, 2.454, 22.09], [4.262, 8.956, 23.676], [0.653, 2.581, 20.01], [7.79, 2.623, 19.948], [0.758, 3.702, 23.677], [2.424, 5.095, 18.795], [6.005, 4.851, 24.099], [0.774, 7.951, 20.001], [7.913, 7.826, 19.962], [1.999, 7.56, 16.776], [7.763, 8.957, 23.677], [4.04, 4.128, 18.356], [6.009, 6.291, 22.576], [2.509, 6.292, 22.582], [4.086, 7.83, 19.946], [3.002, 1.483, 16.417], [0.761, 8.959, 23.682], [9.508, 2.412, 24.047], [8.441, 9.266, 14.865], [2.522, 6.475, 20.42], [4.237, 1.432, 18.597], [9.51, 6.294, 22.583], [7.764, 7.703, 22.094], [2.68, 10.591, 18.841], [9.537, 1.368, 20.428], [6.045, 1.246, 20.436], [7.761, 5.177, 22.29], [7.765, 10.425, 22.284], [2.422, 9.098, 20.277], [2.511, 7.664, 24.053], [9.498, 3.891, 20.223], [2.506, 2.409, 24.038], [0.76, 5.178, 22.295], [6.014, 7.661, 24.047], [5.982, 10.806, 18.509], [0.745, 4.847, 13.929], [4.256, 5.174, 22.284], [7.759, 3.705, 23.676], [9.508, 4.854, 24.109], [4.382, 2.875, 19.986], [2.344, 1.232, 20.44], [0.756, 7.705, 22.099], [3.461, 7.208, 12.412], [3.402, 0.387, 14.08], [9.661, 8.967, 19.775], [5.942, 5.571, 17.746], [2.251, 1.997, 11.861], [6.886, 10.429, 14.626], [5.224, 2.157, 14.958], [2.86, 5.115, 14.477], [0.955, 1.338, 18.226], [7.562, 1.483, 18.308], [7.106, 9.278, 19.002], [2.298, 5.393, 16.334], [1.512, 9.133, 17.829], [10.596, 9.554, 13.476], [0.951, 2.176, 16.336], [9.293, 10.127, 17.502], [2.975, 8.054, 15.052], [8.156, 3.941, 18.141], [2.803, 2.992, 14.29], [9.75, 6.031, 14.499]]}, "run_times": ["melt and quench of 2 cells with the learned potential PET-MAD, 64 runs (164 atoms): 2,503 to 6,316 s each on 4 vCPUs (AMD EPYC, Intel Xeon).", "r²SCAN relaxation, 127 runs (164 atoms): 469 to 2,619 s each on 16 vCPUs (AMD EPYC, Intel Xeon).", "HSE06 single point, 4 runs (164 atoms): 750 to 1,124 s each on 16 vCPUs (AMD EPYC, Intel Xeon)."]}